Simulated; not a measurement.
{"reaction": "[TaO(C₂H₄NO₂)₂(OH)(H₂O)] ⇌ [TaO(C₂H₄NO₂)₂(OH)₂]⁻ + H⁺", "what": "Loss of a proton from Ta(V) with 2 × glycinate, at a net charge of 0", "ligand": {"name": "glycinate", "as_a_neutral_molecule": "C₂H₅NO₂", "SMILES_without_its_movable_protons,_and_with_its_donors_numbered": "[NH2:1]CC([O-:2])=[O:3]"}, "about": "An equilibrium in water at 25 °C and infinite dilution, of the sort that decides what wet etches, cleans and polishes dissolve and keep in solution. A complex here has one central atom, and is given in its lowest form found, with whatever number of bound waters that has. Ions and ligands are crossed to fill series, so many of these species would really precipitate, polymerise or react further, or form too slowly to be seen, and none of that is considered.", "series": ["Loss of a proton from M(V) with 2 × glycinate, at a net charge of 0", "Loss of a proton from Ta(V) with 2 × L, at a net charge of 0", "Loss of a proton from Ta(V) with n × glycinate, at a net charge of 0", "Loss of a proton from Ta(V) with 2 × glycinate, at a net charge of q"], "method": {"solvent": "There are two models of the water, both inside a continuum. The fuller one gives each solute 12 explicit outer waters, beyond any that are bound to its centre. The other has no outer waters. The continuum has no hydrogen bonds, and hydrates small or highly charged ions too weakly, so without outer waters a reaction that neutralises charge is often too favourable by many powers of ten.", "structures": "The learned potential OrbMol-v2, with a cheap continuum and corrections from DFT, searched the number of bound waters, the donors, the protons' places, the shape and the conformation. The lowest forms were then relaxed in B3LYP-D4 by PySCF, in C-PCM water with SMD's radii, with def2-SVP on H to F, def2-TZVP on heavier atoms (less the main groups' f functions), and diffuse functions on N, chalcogens and halogens. They were ranked by their free energy in ωB97M-V, the main method, less 8 kJ/mol for each bound water, which is our estimate of its gain from outer waters. The lowest was given outer waters, as were any close second and any likely form with one or two more bound waters, which may last only among outer ones. The lowest of those was then taken, by that method and the potential's vibrations, or by DFT's own where those were in doubt. It's used in every method. The model with no outer waters uses the form from which that cluster was begun, which needn't be its own lowest. Except under its clusters, a species is described below as it is with no outer waters.", "outer_waters": "The learned potential searched about 250 arrangements of the outer waters on that form, and B3LYP-D4 relaxed the whole of the likeliest cluster in which the solute keeps its protons and ligands. Its vibrations are from one-sided differences of DFT's forces, less the potential's estimate of their anharmonic error. A solute X has the chemical potential of X(H₂O)₁₂, less that of (H₂O)₁₂ at a twelfth of the liquid's concentration. One minimum so stands for the liquid's many arrangements. Bound waters may come off as it relaxes, which leaves more than 12 outer ones, and those further ones are subtracted at water's own chemical potential. The solute's conformation isn't searched again among the waters, so it may keep an inner hydrogen bond that they would really open. A free ligand, or an ion with only water's ligands, usually has the mean of two or three independent searches. Any CCSD(T) value with outer waters is ωB97M-V's, plus what CCSD(T) changes in the reaction without them, in which each proton is for this counted as H₃O⁺ less H₂O. There is none if a species has another form among the waters.", "free_energies": "All methods share the terms for nuclear motion: a rigid rotor with B3LYP-D4's unscaled harmonic vibrations, from differences of its forces, with Grimme's free-rotor entropy for modes under about 100 cm⁻¹. Small imaginary wavenumbers, which waters' nearly free turns often give, count as real. The terms include the spin's multiplicity and the symmetry number, which for a complex and its clusters is that of its donors on the nearest ideal polyhedron, halved if it's chiral and its ligand isn't. A linear complex has the whole molecule's, if that is larger. Other forms, conformers and orbital degeneracy aren't counted. Solutes are at 1 mol/L, and water is the pure liquid.", "stand_ins": "So it searched again, with a closed-shell element standing in for the centre, for the outer waters of [TaO(C₂H₄NO₂)₂(OH)(H₂O)], and for the forms and outer waters of [TaO(C₂H₄NO₂)₂(OH)₂]⁻. DFT relaxed both results with the real element, and the second was taken if it was clearly lower or a new form.", "energies": "Final energies are single points by PySCF, in the def2-TZVPD basis with density fitting, in SMD's continuum of water at 25 °C, with SMD18's radii for Br and I and at least 2 Å for each metal. Elements past Kr have def2's scalar-relativistic core potentials, and there is no other relativity, no spin–orbit coupling and no counterpoise correction. The second continuum is C-PCM, with 1.2 times the van der Waals radii (1.32 Å for H, and at least 2.4 Å for metals) and no surface tensions. The values in a vacuum are on the same structures. There most ions with two or more negative charges don't bind their last electrons, which only the basis holds in. CCSD(T) is a composite estimate of its basis limit in a vacuum, with ωB97M-V's solvation energy added: Hartree–Fock in quadruple zeta, MP2's correlation extrapolated from triple and quadruple zeta (both by PySCF), and Psi4's DLPNO-CCSD(T) less its local MP2 in triple zeta, with its normal cut-offs, but for a tight one on pairs and looser ones on triples. The bases are jun-cc-pV(n+d)Z for H, B to F and Al to Cl, cc-pwCVnZ for the d block, and aug-cc-pwCVnZ less its highest diffuse shell for the heavier p block, with core potentials from Cu on. The d block's outer cores and the heavier p block's d shells are correlated, and other cores are frozen. On 14 small reactions of ours, the local approximation was 0.014 eV (0.6% of their mean size) from canonical CCSD(T) on average, and at most 0.04 eV (3%), and bound every complex a little too weakly. The local approximation can err more for a metal's oxo ions than for other species. On seven such reactions it was within 0.04 eV of canonical CCSD(T) for four, and off by 1.0, 2.2 and 2.3 powers of ten for the rest, the last being for HMnO₄'s pKa with no outer waters, which it puts at −2.0 against the canonical −4.3 (about 50% off).", "water": "With outer waters, a water molecule's chemical potential is the step from (H₂O)₁₂ to (H₂O)₁₃, by the means of about 16 searches of each. Without them, it's that of one molecule in the continuum, at 55.34 mol/L.", "protons": "With outer waters, the proton's chemical potential is calculated, as the step from (H₂O)₁₂ to H⁺(H₂O)₁₂. Without them it isn't calculated: its hydration free energy is −1112.5 kJ/mol, which Tissandier and colleagues derived from measurements (as given by Kelly, Cramer and Truhlar, J. Phys. Chem. B 111, 408).", "properties": "Charges, spins and Wiberg's bond orders are of ωB97M-V's orbitals in SMD, in intrinsic atomic orbitals that are built on the free atoms' Hartree–Fock orbitals. The frontier levels are that calculation's too, where the lowest empty one is often a diffuse state, and the dipole is about the centre of mass.", "tests": "Of 464 species that were searched again with twice the starts, 13 came out over 14 kJ/mol lower with outer waters, which is 2.5 powers of ten in a constant, and 13 as much higher. The largest fall was 25 kJ/mol. Of 925 searches of outer waters on ions that had several, 1 ended over 25 kJ/mol above their middle one, or the lower of two. Such a stray is left out, but wouldn't be noticed in a complex with a ligand, which nearly always has only one. In 189 reactions with no outer waters, ωB97M-V/def2-QZVPPD was 2.9 kJ/mol from the main method on average (4.2% of their free energies' mean size). In 189 reactions with no outer waters, ωB97M-V by Psi4 was 0.9 kJ/mol from the main method on average (1.3% of their free energies' mean size).", "runs": "The runs below include those on rival forms, whose warnings needn't apply to the forms that are used."}, "results": [{"model": "with 12 outer waters", "equation": "[TaO(C₂H₄NO₂)₂(OH)(H₂O)] ⇌ [TaO(C₂H₄NO₂)₂(OH)₂]⁻ + H⁺", "known_error": "Against 183 pKa values of complexes and oxoacids that were measured, or follow from measured constants, ωB97M-V's values with 12 outer waters were 1.6 powers of ten off on average (26% of their mean size), with a mean error of −0.3. The other methods' average misses were: PBE0-D3(BJ) 2.2, r²SCAN-D4 2.6, CCSD(T) 2.1 (on 81). Between like-charged cases that differ only in the ion or the ligand, the 1548 changes were off by 55% of their measured mean size, and 90% of the 1221 of a power of ten or more had the right sign. Within one oxidation state, the 563 changes were off by 80% of their measured mean size, and 85% of the 362 of a power of ten or more had the right sign. The check of ωB97M-V, whose marks were 2 powers of ten, 50% and 85%, was missed. For the 50 with this case's charges, the mean error was −1.0, with a standard deviation of 2.2. Too few have this ion or this ligand to give an error for those.", "scatter": "Independent searches of one solute's outer waters scatter by about 6 kJ/mol, which here is a standard deviation of about 1.4 in the value.", "pKa": {"ωB97M-V": 5.0, "PBE0-D3(BJ)": 6.2, "r²SCAN-D4": 3.7, "CCSD(T)": 6.6}, "agreement": "The 4 methods agree in sign, and span 2.9, or 58% of ωB97M-V's value. They share the structures and the model of the water, whose errors aren't in that spread."}, {"model": "with no outer waters", "equation": "[TaO(C₂H₄NO₂)₂(OH)(H₂O)] ⇌ [TaO(C₂H₄NO₂)₂(OH)₂]⁻ + H⁺", "known_error": "Against 184 pKa values of complexes and oxoacids that were measured, or follow from measured constants, ωB97M-V's values with no outer waters were 3.7 powers of ten off on average (61% of their mean size), with a mean error of −1.6. The other methods' average misses were: PBE0-D3(BJ) 3.7, r²SCAN-D4 3.6, LC-ωPBE-D3(BJ) 3.8, CCSD(T) 4.3 (on 98). Between like-charged cases that differ only in the ion or the ligand, the 1583 changes were off by 91% of their measured mean size, and 87% of the 1256 of a power of ten or more had the right sign. Within one oxidation state, the 564 changes were off by 118% of their measured mean size, and 85% of the 363 of a power of ten or more had the right sign. The check of ωB97M-V, whose marks were 2 powers of ten, 50% and 85%, was missed. For the 51 with this case's charges, the mean error was −1.4, with a standard deviation of 3.9. Too few have this ion or this ligand to give an error for those.", "pKa": {"ωB97M-V": 6.7, "PBE0-D3(BJ)": 10.0, "r²SCAN-D4": 8.5, "LC-ωPBE-D3(BJ)": 9.6, "CCSD(T)": 10.0}, "agreement": "The 5 methods agree in sign, and span 3.3, or 49% of ωB97M-V's value. They share the structures and the model of the water, whose errors aren't in that spread.", "in_another_continuum": {"ωB97M-V in C-PCM": 7.3}}], "free_energy's_parts_kJ_per_mol": {"ωB97M-V energy in a vacuum": 1328.7, "ωB97M-V SMD solvation": -127.5, "the protons' cited hydration": -1112.5, "B3LYP-D4 nuclear motion, with spin and symmetry": -50.3, "total with no outer waters": 38.4, "ωB97M-V change to the model with outer waters": -10.1, "total with 12 outer waters": 28.3}, "species": [{"species": "[TaO(C₂H₄NO₂)₂(OH)(H₂O)]", "spin": "singlet", "coordination_number": 7, "shape": "distorted pentagonal bipyramidal", "opposite_each_other": ["H₂O and O"], "bonds_to_the_centre": [{"donor": "carboxyl O of C₂H₄NO₂", "B3LYP-D4_lengths_Å": [2.119, 2.137], "ωB97M-V_bond_orders": [0.5, 0.48]}, {"donor": "amine N of C₂H₄NO₂", "B3LYP-D4_lengths_Å": [2.306, 2.307], "ωB97M-V_bond_orders": [0.41, 0.41]}, {"donor": "O", "B3LYP-D4_lengths_Å": [1.761], "ωB97M-V_bond_orders": [1.76]}, {"donor": "OH", "B3LYP-D4_lengths_Å": [2.001], "ωB97M-V_bond_orders": [0.75]}, {"donor": "H₂O", "B3LYP-D4_lengths_Å": [2.359], "ωB97M-V_bond_orders": [0.23]}], "ωB97M-V_charges_e": {"Ta": 1.84, "C₂H₄NO₂, on average": -0.37, "O": -0.76, "OH": -0.48, "H₂O": 0.15}, "most_positive_proton": {"on": "O", "ωB97M-V_charge_e": 0.44, "B3LYP-D4_bond_length_Å": 0.971}, "ωB97M-V_levels_eV": {"highest filled": -10.425, "lowest empty": 0.717}, "ωB97M-V_dipole_D": 8.82, "ωB97M-V_SMD_solvation_energy_kJ_per_mol": -202.5, "CCSD_T1_diagnostic": 0.0179, "B3LYP-D4_zero_point_energy_kJ_per_mol": 479.5, "symmetry_number": 0.5, "searched": {"relaxations by the learned potential": 264, "constitutions ranked by DFT": 32, "forms that DFT began to relax": 9}, "other_forms": [{"form": "[TaO(C₂H₄NO₂)(C₂H₅NO₂)(OH)₂]", "spin": "singlet", "shape": "octahedral", "donors": {"amine N of C₂H₄NO₂": 1, "carboxyl O of C₂H₄NO₂": 1, "carboxyl O of C₂H₅NO₂": 1, "OH": 2, "O": 1}, "the_ligands'_movable_protons_are_on": {"amine N": 1}, "free_energy_above_it_with_no_outer_waters_kJ_per_mol": {"ωB97M-V": 9.3, "PBE0-D3(BJ)": 4.0, "r²SCAN-D4": 3.9, "LC-ωPBE-D3(BJ)": 6.2}}, {"form": "[TaO(C₂H₄NO₂)₂(OH)]", "spin": "singlet", "shape": "octahedral", "donors": {"amine N of C₂H₄NO₂": 2, "carboxyl O of C₂H₄NO₂": 2, "OH": 1, "O": 1}, "free_energy_above_it_with_no_outer_waters_kJ_per_mol": {"ωB97M-V": 13.4, "PBE0-D3(BJ)": 7.6, "r²SCAN-D4": 14.1, "LC-ωPBE-D3(BJ)": 9.2}}], "B3LYP-D4_harmonic_wavenumbers_cm⁻¹": "42 61 70 88 101 124 127 147 165 191 213 237 252 258 269 273 277 299 313 336 342 445 460 519 520 538 545 599 601 627 637 732 734 748 890 934 940 957 960 1074 1080 1115 1128 1159 1165 1311 1317 1328 1333 1376 1379 1424 1426 1566 1579 1579 1684 1692 3078 3080 3142 3142 3477 3479 3546 3547 3748 3806 3828", "B3LYP-D4_atoms_Å": "Ta 0.000 0.000 0.000; N 1.170 0.130 -1.983; C 2.474 0.797 -1.872; C 2.983 0.615 -0.454; O 2.067 0.247 0.394; O 4.152 0.825 -0.142; H 1.288 -0.835 -2.305; H 0.575 0.585 -2.679; H 2.348 1.878 -2.040; H 3.209 0.419 -2.596; N 0.329 0.126 2.279; C -0.909 0.137 3.070; C -1.993 -0.580 2.286; O -3.044 -0.946 2.810; O -1.721 -0.742 1.026; H 0.896 0.955 2.469; H 0.911 -0.674 2.543; H -0.782 -0.324 4.059; H -1.241 1.177 3.216; O -0.463 1.698 -0.068; O -1.098 -0.866 -1.432; O 0.802 -2.193 0.332; H -1.943 -1.202 -1.101; H 1.562 -2.373 0.908; H 0.165 -2.910 0.484", "forms_compared_with_outer_waters": {"about": "Each is from its own search, and as DFT left it. Their free energies are by ωB97M-V and the learned potential's vibrations, and are unsure by about 10 kJ/mol. ", "forms": [{"form": "[TaO(C₂H₄NO₂)₂(OH)(H₂O)]", "spin": "singlet", "shape": "pentagonal bipyramidal", "donors": {"amine N of C₂H₄NO₂": 2, "carboxyl O of C₂H₄NO₂": 2, "O": 1, "OH": 1, "H₂O": 1}, "free_energy_kJ_per_mol": 0}, {"form": "[TaO(C₂H₄NO₂)(C₂H₅NO₂)(OH)₂]", "spin": "singlet", "shape": "octahedral", "donors": {"amine N of C₂H₄NO₂": 1, "carboxyl O of C₂H₄NO₂": 1, "carboxyl O of C₂H₅NO₂": 1, "OH": 2, "O": 1}, "the_ligands'_movable_protons_are_on": {"amine N": 1}, "free_energy_kJ_per_mol": 13}]}, "its_clusters_with_outer_waters": [{"hydrogen_bonds_given_to_the_outer_waters": 5, "hydrogen_bonds_taken_from_them": 7, "ωB97M-V_charge_on_them_e": -0.1, "B3LYP-D4_bonds_to_the_centre_Å": {"carboxyl O of C₂H₄NO₂": [2.116, 2.124], "amine N of C₂H₄NO₂": [2.288, 2.301], "O": [1.768], "OH": [2.042], "H₂O": [2.289]}, "ωB97M-V_chemical_potential_less_that_with_no_outer_waters_kJ_per_mol": -28.2}], "the_first_cluster's_B3LYP-D4_atoms_Å": "Ta 0.000 0.000 0.000; N 0.871 -0.267 -2.113; C 2.277 0.132 -2.251; C 2.934 0.013 -0.896; O 2.113 -0.038 0.098; O 4.164 0.000 -0.753; H 0.783 -1.269 -2.330; H 0.283 0.231 -2.783; H 2.337 1.189 -2.550; H 2.815 -0.469 -2.997; N 0.659 0.219 2.180; C -0.435 0.353 3.150; C -1.686 -0.261 2.558; O -2.651 -0.606 3.245; O -1.661 -0.378 1.268; H 1.292 1.036 2.230; H 1.228 -0.606 2.407; H -0.200 -0.111 4.118; H -0.649 1.419 3.326; O -0.162 1.754 -0.161; O -1.499 -0.658 -1.221; O 0.465 -2.207 0.388; H -2.317 -0.744 -0.707; H 1.144 -2.406 1.089; H -0.319 -2.823 0.512; O -3.758 -2.833 1.937; H -3.470 -2.002 2.379; H -4.497 -2.568 1.368; O -1.619 -3.832 0.466; H -2.394 -3.458 0.951; H -1.827 -3.733 -0.488; O 2.286 -2.367 2.328; H 2.404 -3.157 2.876; H 3.196 -2.062 2.078; O 0.790 3.521 -2.028; H 0.491 3.100 -2.868; H 0.453 2.921 -1.322; O 4.372 2.620 0.558; H 4.046 3.054 -0.271; H 4.502 1.691 0.296; O 4.718 -1.337 1.640; H 5.410 -1.983 1.438; H 4.584 -0.835 0.803; O 3.470 3.787 -1.759; H 3.887 3.346 -2.515; H 2.492 3.656 -1.892; O -1.658 -3.163 -2.263; H -2.326 -3.212 -2.962; H -1.608 -2.209 -1.994; O 2.280 2.634 2.331; H 3.046 2.627 1.703; H 2.677 2.767 3.204; O 1.132 -3.335 -2.178; H 1.113 -3.070 -1.237; H 0.179 -3.426 -2.388; O -2.239 0.778 -3.422; H -1.988 0.248 -2.623; H -2.536 0.124 -4.072; O -0.168 2.323 -4.339; H -0.913 1.740 -4.046; H 0.470 1.725 -4.757"}, {"species": "[TaO(C₂H₄NO₂)₂(OH)₂]⁻", "spin": "singlet", "coordination_number": 7, "shape": "pentagonal bipyramidal", "opposite_each_other": ["O and OH"], "bonds_to_the_centre": [{"donor": "carboxyl O of C₂H₄NO₂", "B3LYP-D4_lengths_Å": [2.157, 2.167], "ωB97M-V_bond_orders": [0.46, 0.44]}, {"donor": "amine N of C₂H₄NO₂", "B3LYP-D4_lengths_Å": [2.307, 2.315], "ωB97M-V_bond_orders": [0.4, 0.4]}, {"donor": "O", "B3LYP-D4_lengths_Å": [1.802], "ωB97M-V_bond_orders": [1.58]}, {"donor": "OH", "B3LYP-D4_lengths_Å": [2.014, 2.101], "ωB97M-V_bond_orders": [0.73, 0.53]}], "ωB97M-V_charges_e": {"Ta": 1.83, "C₂H₄NO₂, on average": -0.42, "O": -0.88, "OH, on average": -0.56}, "most_positive_proton": {"on": "O", "ωB97M-V_charge_e": 0.389, "B3LYP-D4_bond_length_Å": 0.968}, "ωB97M-V_levels_eV": {"highest filled": -9.999, "lowest empty": 0.859}, "ωB97M-V_dipole_D": 4.09, "ωB97M-V_SMD_solvation_energy_kJ_per_mol": -330.0, "CCSD_T1_diagnostic": 0.0182, "B3LYP-D4_zero_point_energy_kJ_per_mol": 446.0, "symmetry_number": 0.5, "searched": {"relaxations by the learned potential": 528, "constitutions ranked by DFT": 59, "forms that DFT began to relax": 18}, "other_forms": [{"form": "[TaO(C₂H₄NO₂)(C₂H₅NO₂)(OH)₃]⁻", "spin": "singlet", "shape": "octahedral", "donors": {"carboxyl O of C₂H₅NO₂": 1, "amine N of C₂H₄NO₂": 1, "OH": 3, "O": 1}, "the_ligands'_movable_protons_are_on": {"amine N": 1}, "free_energy_above_it_with_no_outer_waters_kJ_per_mol": {"ωB97M-V": 24.0, "PBE0-D3(BJ)": 18.3, "r²SCAN-D4": 11.4, "LC-ωPBE-D3(BJ)": 27.7}}, {"form": "[TaO(C₂H₄NO₂)(C₂H₅NO₂)(OH)₃]⁻", "spin": "singlet", "shape": "octahedral", "donors": {"carboxyl O of C₂H₅NO₂": 1, "carboxyl O of C₂H₄NO₂": 1, "OH": 3, "O": 1}, "the_ligands'_movable_protons_are_on": {"amine N": 1}, "free_energy_above_it_with_no_outer_waters_kJ_per_mol": {"ωB97M-V": 24.9, "PBE0-D3(BJ)": 18.9, "r²SCAN-D4": 10.2, "LC-ωPBE-D3(BJ)": 29.5}}], "B3LYP-D4_harmonic_wavenumbers_cm⁻¹": "38 69 76 97 103 121 142 157 174 209 229 239 248 254 270 283 291 305 334 430 436 454 516 518 529 561 594 596 627 633 731 732 742 820 931 935 952 954 1072 1075 1103 1110 1158 1158 1310 1312 1339 1346 1384 1389 1427 1430 1582 1584 1662 1670 3075 3076 3135 3137 3481 3484 3552 3558 3810 3815", "B3LYP-D4_atoms_Å": "Ta 0.000 0.000 0.000; N 2.158 -0.493 -0.648; C 3.044 -0.918 0.444; C 2.204 -1.541 1.547; O 0.940 -1.289 1.466; O 2.719 -2.207 2.450; H 2.541 0.316 -1.142; H 2.073 -1.235 -1.348; H 3.821 -1.621 0.111; H 3.544 -0.036 0.872; N -1.510 -0.401 1.708; C -2.674 0.493 1.698; C -2.935 0.947 0.272; O -1.943 0.767 -0.540; O -4.003 1.470 -0.056; H -1.014 -0.348 2.600; H -1.805 -1.375 1.600; H -3.574 0.025 2.121; H -2.448 1.393 2.289; O 0.533 1.460 0.913; O 0.220 0.618 -1.904; O -0.635 -1.903 -0.627; H -0.601 0.984 -2.264; H -1.066 -1.918 -1.493", "its_clusters_with_outer_waters": [{"hydrogen_bonds_given_to_the_outer_waters": 3, "hydrogen_bonds_taken_from_them": 9, "ωB97M-V_charge_on_them_e": -0.45, "B3LYP-D4_bonds_to_the_centre_Å": {"carboxyl O of C₂H₄NO₂": [2.12, 2.13], "amine N of C₂H₄NO₂": [2.314, 2.315], "O": [1.824], "OH": [2.024, 2.09]}, "ωB97M-V_chemical_potential_less_that_with_no_outer_waters_kJ_per_mol": -45.3}], "the_first_cluster's_B3LYP-D4_atoms_Å": "Ta 0.000 0.000 0.000; N 2.197 -0.274 -0.678; C 3.065 -0.927 0.309; C 2.198 -1.781 1.209; O 0.941 -1.498 1.168; O 2.668 -2.663 1.939; H 2.567 0.640 -0.946; H 2.159 -0.839 -1.531; H 3.854 -1.533 -0.156; H 3.543 -0.164 0.941; N -1.485 -0.668 1.644; C -2.604 0.261 1.828; C -2.853 0.988 0.522; O -1.923 0.842 -0.362; O -3.855 1.691 0.344; H -1.003 -0.828 2.539; H -1.833 -1.584 1.349; H -3.524 -0.237 2.168; H -2.333 1.019 2.578; O 0.514 1.337 1.130; O 0.210 0.898 -1.802; O -0.668 -1.746 -0.935; H -0.615 1.240 -2.211; H -1.226 -1.583 -1.722; O -1.244 -3.908 0.672; H -1.002 -3.155 0.079; H -0.662 -3.828 1.455; O -1.980 -1.019 -3.462; H -1.066 -1.017 -3.817; H -2.161 -0.068 -3.327; O 0.810 -0.665 -3.958; H 0.700 -0.039 -3.196; H 1.181 -0.141 -4.682; O -0.316 3.845 0.051; H 0.343 3.843 -0.673; H -0.130 2.995 0.510; O 2.911 2.704 0.636; H 2.683 2.965 -0.278; H 2.105 2.217 0.919; O 1.617 0.630 3.506; H 1.212 0.933 2.652; H 1.621 1.412 4.076; O -2.742 3.702 -1.327; H -1.890 3.775 -0.830; H -3.267 3.071 -0.789; O -2.017 1.860 -3.216; H -2.316 2.575 -2.596; H -1.778 2.309 -4.040; O 0.402 -3.749 3.080; H 0.578 -4.553 3.591; H 1.277 -3.462 2.720; O 1.668 3.166 -1.865; H 1.182 2.300 -1.926; H 1.871 3.428 -2.774; O -0.230 -1.282 4.342; H 0.033 -2.154 3.980; H 0.490 -0.658 4.093; O 1.373 -2.939 -2.346; H 1.349 -2.290 -3.076; H 0.648 -2.611 -1.758"}], "run_times": ["a search by a learned potential (OrbMol-v2, with a cheap continuum), with single points and forces by B3LYP-D4 in C-PCM water in PySCF, 2 runs (30 to 31 atoms): 1,098 to 1,325 s each on 16 vCPUs (AMD EPYC).", "relaxation of the likeliest forms by B3LYP-D4 in C-PCM water, in PySCF, 3 runs (27 to 30 atoms): 635 to 878 s each on 16 vCPUs (AMD EPYC).", "a search by a learned potential (OrbMol-v2, with a cheap continuum), with single points by B3LYP-D4 in C-PCM water in PySCF (3 atoms): 18 s on 8 vCPUs (AMD EPYC).", "relaxation of the likeliest forms by B3LYP-D4 in C-PCM water, in PySCF (3 atoms): 17 s on 4 vCPUs (AMD EPYC).", "vibrations by B3LYP-D4 in C-PCM water, in PySCF (3 atoms): 5 s on 4 vCPUs (AMD EPYC).", "def2-TZVPD single points in PySCF, in four functionals in SMD water, and in ωB97M-V also in C-PCM and a vacuum, 3 runs (3 to 22 atoms): 11 to 1,417 s each on 4 vCPUs (AMD EPYC).", "def2-TZVPD single points in PySCF, in four functionals in SMD water, and in ωB97M-V also in C-PCM and a vacuum, 10 runs (24 to 28 atoms): 586 to 1,148 s each on 8 vCPUs (AMD EPYC).", "vibrations by B3LYP-D4 in C-PCM water, in PySCF, 6 runs (22 to 27 atoms): 831 to 1,338 s each on 16 vCPUs (AMD EPYC, Intel Xeon).", "a search of outer waters by a learned potential (OrbMol-v2, with a cheap continuum), 3 runs (60 to 61 atoms): 1,339 to 1,558 s each on 32 vCPUs (AMD EPYC).", "relaxation with outer waters by B3LYP-D4 in C-PCM water, in PySCF, 6 runs (60 to 61 atoms): 711 to 1,466 s each on 32 vCPUs (AMD EPYC, Intel Xeon).", "a search of outer waters by a learned potential (OrbMol-v2, with a cheap continuum), with a closed-shell stand-in for the centre, 3 runs (60 to 61 atoms): 1,082 to 1,593 s each on 32 vCPUs (AMD EPYC, Intel Xeon).", "def2-TZVPD single points in PySCF, in three functionals in SMD water, 3 runs (60 to 61 atoms): 1,143 to 1,748 s each on 32 vCPUs (AMD EPYC, Intel Xeon).", "vibrations with outer waters by B3LYP-D4 in C-PCM water, in PySCF, 6 runs (60 to 61 atoms): 3,493 to 4,129 s each on 32 vCPUs (AMD EPYC, Intel Xeon).", "a search by a learned potential (OrbMol-v2, with a cheap continuum and a closed-shell stand-in for the centre), with single points and forces by B3LYP-D4 in C-PCM water in PySCF (30 atoms): 1,358 s on 16 vCPUs (AMD EPYC)."]}